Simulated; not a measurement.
{"formula": "Si", "space_group": "P6_3/mmc", "property": "band gap's change with temperature", "method": {"name": "the non-adiabatic theory of Allen, Heine and Cardona, with r²SCAN's electrons and harmonic phonons from displaced atoms in a supercell, and a learned potential's thermal expansion", "program": "VASP 6.6.1, with our DFT code for the expansion's effect on the gap; UPET 0.3.1 for the learned potentials; phonopy 4.13.0 to test the phonons; and our own scripts for the force constants and the expansion", "known_error": "In our tests on tetrahedral group IV, III–V and II–VI semiconductors, 12 slopes near 300 K were typically 12% off measurement, mostly too gentle, and 15 zero-point shifts 40% off (most against the values in Miglio et al., arXiv:2011.12765), mostly too large in size, but other crystals may err far more: in LiH the method missed nearly all of the gap's measured fall from 0 to 300 K."}, "notes": ["Each shift, and each change of the cell, is from the static crystal, whose atoms are at rest. A band edge's shift is positive upward in energy. The edges' wave vectors are the ground state's, and a real or warm crystal may order its valleys otherwise. Excitons, spin–orbit coupling and the phonons' anharmonicity are left out.", "The thermal expansion is by the quasi-harmonic approximation to first order, in the learned potential PET-OMAD, on a structure that the potential relaxed and DFT didn't. Its strains are put on the cell that is given, and DFT gives their effect on the gap.", "Such potentials' expansions are typically 10 to 20% off measurement, and sometimes far more, and they often err on which axis expands more.", "The gap at 300 K is the ground state's gap plus the shift, so it has that gap's error."], "caution": "The crystal's structure or ground state is in some doubt; see the notes after the results.", "structure": {"cell": {"a": 3.832, "c": 6.341}, "sites": [["Si", "4f", "1/3", "2/3", 0.0631]], "relaxed_in": "r²SCAN", "starting_structure": "a calculated one from the Materials Project"}, "values": {"slope_at_300_K_meV_per_K": -0.23, "zero_point_shift_meV": -49, "shift_at_300_K_meV": -92, "change_from_0_to_300_K_meV": -43, "band_gap_at_300_K_in_r²SCAN_eV": 0.52, "by_vibrations_at_a_fixed_lattice": {"slope_at_300_K_meV_per_K": -0.2, "zero_point_shift_meV": -54, "shift_at_300_K_meV": -89}, "by_thermal_expansion": {"slope_at_300_K_meV_per_K": -0.03, "zero_point_shift_meV": 5, "shift_at_300_K_meV": -3}, "valence_edge_at_a_fixed_lattice": {"at": "Γ", "slope_at_300_K_meV_per_K": 0.09, "zero_point_shift_meV": 26, "shift_at_300_K_meV": 41}, "conduction_edge_at_a_fixed_lattice": {"at": "M", "slope_at_300_K_meV_per_K": -0.11, "zero_point_shift_meV": -28, "shift_at_300_K_meV": -47}, "mean_phonon_meV": 42, "rms_displacement_along_one_axis_pm": {"Si": {"0 K": 4.8, "300 K": 7.6}}, "volume_change_in_a_learned_potential_percent": {"0 K": 0.48, "300 K": 0.43}, "axes_change_at_300_K_in_a_learned_potential_percent": {"a": 0.28, "c": -0.12}}, "measured": ["Measured: band gap 1.2 eV (4-layer polytype, optical transmission)."], "ground_state": {"method": "r²SCAN", "program": "our DFT code", "energy_above_hull_meV_per_atom": 13, "band_gap_eV": 0.61, "magnetic_order": "none"}, "notes_on_the_results": {"notes": ["Its atoms carry no Born charges to speak of, so the vibrations shift the gap only by short-range forces.", "A second learned potential, PET-MAD, gives its own expansion, likewise of a structure that it relaxed, which moves the gap by +9 meV at 0 K and +8 meV at 300 K, with a slope of +0.006 meV/K.", "The phonons were calculated in one supercell, of 72 atoms and with one wave vector for its electrons, and interpolated to a mesh of 32×32×18.", "Halving that mesh moves the shifts at 0 and 300 K by 0 and 0 meV, and the slope by 0.00 meV/K.", "In VASP's runs for the vibrations, the gap between the wave vectors of the ground state's edges is 0.62 eV before any shift.", "The remaining notes are on the crystal's structure and ground state.", "Another structure of this formula, a measured one (COD 4104917) in space group Fd-3m, lies 13 meV per atom below the crystal.", "At its size, the gap in r²SCAN is typically 20 to 40% too narrow, by our tests, and can be under half the real one."]}, "run_times": {"this_property": ["Our DFT code, r²SCAN single point, 8 runs (4 atoms): from 2 s (320 k-points) to 3 s (600 k-points) on 4 vCPUs (Intel Xeon), summing to 20 s.", "Our DFT code, r²SCAN DFPT permittivity and Born charges with their ground state (4 atoms, 320 k-points, 1,568-point k-mesh for the field's response in a reduced basis): 77 s on 4 vCPUs (Intel Xeon).", "The learned potential PET-OMAD, relaxation, and quasi-harmonic phonons in supercells (4-atom unit cell): 48 s on 4 vCPUs (Intel Xeon).", "Our DFT code, r²SCAN single point with band energies, 7 runs (4 atoms, 320 k-points, bands at 48 k-points): 2 to 3 s each on 4 vCPUs (Intel Xeon), summing to 16 s.", "The learned potential PET-MAD, relaxation, and quasi-harmonic phonons in supercells (4-atom unit cell): 68 s on 4 vCPUs (Intel Xeon)."]}}